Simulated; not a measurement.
{"formula": "Ti3Mn2In", "space_group": "P4/mmm", "property": "surface energy and work function", "of": {"face": "(0 0 1)", "terminations": ["Ti, with Mn at 1.28 Å beneath it as cut", "In, with Ti at 2.01 Å beneath it as cut"]}, "method": {"name": "r²SCAN on a slab", "program": "dft", "known_error": "In our r²SCAN tests, work functions were 0.2 eV too low on average and up to 0.7 (37 faces of 16 crystals), and five elements' mean surface energies within 21% of measurement; compounds' are untested."}, "notes": ["The slab has no spin, so any moment that Mn would take up at the face is left out.", "The surface stress is rough: in our test on one face of a metal, it went from 0.8 to 1.9 N/m with the mesh and the thickness.", "The cut breaks 42.8 Ti–In (2.95 Å) and 10.7 Mn–In (3.29 Å) bonds per nm², for the two new faces together.", "The slab's two sides differ, so its energy and stress are their means, and any pair of numbers is in the order of the terminations.", "The slab is bare and stoichiometric. A learned potential (PET-OMat) chose its cut and starting positions, from which r²SCAN relaxed it, with its middle held. A reconstruction may have been missed, and no other thickness was tried."], "values": {"mean_surface_energy_J_per_m2": 1.5, "work_function_eV": [3.29, 3.74], "mean_tensile_surface_stress_averaged_over_directions_N_per_m": 2.8, "outer_atoms_move_out_from_slab_middle_A": [{"Ti": -0.01}, {"In": -0.03}]}, "structure": {"cell": {"a": 3.057, "c": 9.637}, "sites": [["Ti", "1a", 0, 0, 0], ["Ti", "2g", 0, 0, 0.2916], ["Mn", "2h", 0.5, 0.5, 0.1591], ["In", "1d", 0.5, 0.5, 0.5]], "relaxed_in": "r²SCAN", "starting_structure": "a calculated one from the Open Quantum Materials Database", "slab": {"atoms": 12, "thickness_A": 19.3, "surface_cell": {"a": 3.06, "b": 3.06, "gamma": 90.0}}}, "ground_state": {"method": "r²SCAN", "program": "dft", "energy_above_hull_meV_per_atom": 46, "magnetic_order": "none"}, "run_times": {"this_property": ["The learned potential PET-OMat, first guess at the structure, which DFT may not use (6 atoms): 11 s on 4 vCPUs (AMD EPYC).", "The learned potential PET-OMat, screening and relaxations of candidate slabs, 3 runs (at most 112 atoms): from 72 s (1 face) to 3.9 min (13 faces) on 16 vCPUs (AMD EPYC), summing to 6.4 min.", "r²SCAN relaxation in a fixed cell, 5 runs (cell with vacuum): from 13 s (12 atoms, 144 k-points, 4 steps) to 3.1 min (60 atoms, 24 k-points, 6 steps) on 16 vCPUs (AMD EPYC), summing to 9.1 min.", "r²SCAN single point, 4 runs: from 28 s (6 atoms, 2,268 k-points) to 87 s (6 atoms, 2,484 k-points) on 4 vCPUs (Intel Xeon), summing to 4.1 min.", "r²SCAN single point, 6 runs: from 18 s (12 atoms, 1,188 k-points) to 2.1 min (60 atoms, 54 k-points, cell with vacuum) on 16 vCPUs (AMD EPYC), summing to 7.0 min.", "Together these used 6.3 vCPU-hours.", "These runs were for 5 cuts of its faces together."]}}